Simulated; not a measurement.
{"material": "amorphous SiO₂/largely crystalline HfO₂ with an oxide layer of 75% Li and 25% Pb", "family": "dipole layers between amorphous silica and largely crystalline hafnia", "design": {"dopant": "Li", "codopant": "Pb", "share": 25}, "added_cations_1e14_per_cm2": {"Li": 5.44, "Pb": 1.81}, "method": "Learned potentials made this structure. NEP89 quenched the two films, and PET-MAD relaxed them, and then, with every mass set to 25 u, melted the middle of the stack at 5000 K, held it at 3200 K for 4.5 ps, cooled it to 1400 K in 9 ps and then to 100 K, and relaxed it. r²SCAN at 500 eV (PAW, Γ point, dipole correction) then relaxed it for up to 12 steps, towards 0.12 eV/Å. Atoms tagged 0 stayed where the potentials put them, and those tagged 2 moved as one body. The undoped stacks' and crystalline oxides' values were calculated beforehand in the DFT code, with the same PAW files. A threshold shift is the vacuum step of a blank, which is the same stack with a layer of HfO₂, less this stack's.", "check_against_measurements": "This method missed its check: for six elements, differences between mean shifts were 0.32 V off, where 0.25 was allowed and predicting no change gives 0.44. That supports a large change's direction, and not its size. The other quantities are unchecked. No measured shift was compared for Li. No measured shift was compared for Pb.", "limits": "There is no silicon channel, gate metal or fixed charge, and the layer was put at the interface by hand. The potentials have no explicit long-range electrostatics. PET-MAD's energies favour large dipoles more than r²SCAN's do, so it probably exaggerates differences between layers. The slab's free faces can set its gap. The melt's height is fixed by an assumed volume for each oxide, which the added thickness mostly repeats.", "note": "This is one small glass. Its step scatters from glass to glass by 0.6 to 1.2 V, depending on the layer, so only the mean of many is a prediction. A state's shares are as the DFT code divides it among the atoms, and another division would give other shares.", "zero_of_the_shifts": "The blank only adds HfO₂ to HfO₂, which should shift nothing, yet its vacuum step lies 0.26 ± 0.05 V from that of the stack with no layer, for an unknown cause. So the zero of these shifts is unsure by about that much, and those from the blank were mostly more negative than the measured ones.", "threshold_shift_of_all_cells_V": {"mean": -0.996, "standard_error": 0.079, "cells": 126, "mean_from_the_stack_with_no_layer": -0.726}, "r2SCAN": {"vacuum_step_hafnia_less_silica_eV": -0.844, "slab_gap_eV": 3.789, "highest_filled_state_shares": {"Si": 0.0, "O": 0.94, "Hf": 0.05, "Li": 0.01, "Pb": 0.0}, "lowest_empty_state_shares": {"Si": 0.0, "O": 0.4, "Hf": 0.14, "Li": 0.01, "Pb": 0.45}, "threshold_shift_V": -0.951, "largest_force_left_eV_per_angstrom": 0.389, "dopants": {"Li": {"effective_coordination_number": 3.12, "oxygen_bond_angstrom": 1.919, "share_of_its_oxygens_on_Si": 0.26, "share_of_its_oxygens_on_Hf": 0.79}, "Pb": {"effective_coordination_number": 3.27, "oxygen_bond_angstrom": 2.339, "share_of_its_oxygens_on_Si": 0.25, "share_of_its_oxygens_on_Hf": 0.75}}, "Si_O_Si_bridges": 46, "oxygens_on_one_Si": 5, "O_O_bonds": 0}, "structure_from_the_learned_potentials": {"cell_angstrom": [10.5, 10.5, 28.0], "elements": "Si O O Si O O Si O O O O O O O O O O O Si Si O Si O O O O Si Si O O Si O O Si Si O Si O Si Si O O O O Si Si O O O O O O O Si Si O O O Si Si Si O O Si O O O Si O O O Si O O O O Hf O O O O Hf O O O O Hf O O O O O O Hf O Hf O O Hf O O O O Hf Hf Hf Hf Hf O Hf Hf Hf Hf O Hf Hf Hf O Hf O O O O Hf O Hf O O O O O O O O O O Hf O O Hf O Hf O O Li Li O Li O Li Li O Li O Pb Pb O", "tags": "0010011010001101100100001001101110110010011110000110110111001001011101011112112111121122221212222122122211212111212211221112211122121222112221121111111111111", "positions_angstrom": [[9.808, 4.388, 6.051], [6.827, 3.411, 7.845], [9.646, 7.015, 12.348], [0.954, 9.727, 6.498], [6.502, 7.398, 5.502], [5.012, 6.538, 9.794], [2.992, 4.512, 9.233], [2.878, 5.903, 8.407], [8.306, 8.095, 9.797], [0.759, 0.532, 5.512], [5.803, 4.938, 6.054], [9.678, 7.114, 7.506], [5.545, 5.214, 12.235], [4.392, 0.797, 11.555], [9.866, 4.404, 7.666], [3.161, 8.301, 9.449], [10.063, 2.351, 12.667], [4.779, 7.23, 7.339], [6.358, 0.833, 6.486], [8.21, 9.572, 10.556], [8.28, 4.0, 5.656], [10.03, 7.358, 5.943], [0.396, 3.266, 5.558], [7.738, 0.859, 7.385], [6.496, 4.168, 10.254], [0.888, 8.255, 5.817], [6.811, 3.658, 6.248], [9.076, 8.259, 13.245], [2.416, 9.626, 11.454], [4.859, 0.7, 7.202], [10.423, 4.336, 9.167], [3.802, 7.273, 11.907], [6.39, 2.37, 12.09], [3.263, 0.778, 7.637], [5.825, 3.294, 9.078], [3.354, 4.845, 10.809], [3.914, 7.117, 8.682], [10.159, 9.804, 7.52], [5.892, 1.157, 11.076], [6.037, 6.415, 6.697], [4.265, 3.652, 8.664], [0.316, 4.81, 12.088], [5.846, 1.768, 9.586], [1.5, 3.895, 9.166], [4.511, 5.952, 11.232], [0.844, 1.93, 6.363], [7.196, 6.24, 7.856], [6.655, 10.052, 5.505], [10.175, 5.834, 5.376], [1.804, 1.617, 11.196], [10.132, 5.808, 9.854], [2.39, 1.992, 6.926], [1.387, 7.215, 11.128], [2.939, 0.579, 10.833], [7.415, 8.677, 5.899], [8.835, 9.386, 12.044], [9.682, 3.309, 10.241], [3.191, 0.707, 9.238], [9.21, 0.554, 8.032], [8.287, 7.394, 8.274], [9.645, 3.659, 11.884], [6.299, 2.237, 5.642], [8.869, 8.301, 5.255], [2.709, 8.113, 11.019], [10.222, 1.77, 7.563], [8.188, 4.351, 12.301], [6.776, 10.291, 10.909], [6.618, 3.996, 11.889], [7.6, 8.695, 7.542], [9.054, 0.224, 9.662], [2.43, 9.941, 7.166], [0.125, 6.266, 11.348], [9.833, 0.377, 19.015], [7.938, 10.274, 16.861], [4.439, 10.403, 17.003], [6.233, 9.043, 22.734], [8.147, 5.43, 14.803], [2.766, 5.313, 19.054], [2.735, 9.046, 22.736], [9.542, 4.039, 15.114], [0.148, 8.3, 17.679], [9.243, 8.371, 16.331], [10.055, 8.975, 14.337], [4.479, 6.64, 20.731], [6.292, 0.072, 19.043], [4.923, 7.607, 16.582], [4.478, 2.642, 22.307], [9.731, 6.604, 22.692], [0.981, 9.365, 20.922], [2.731, 3.791, 22.745], [8.724, 2.838, 17.932], [6.229, 1.35, 22.678], [7.682, 7.767, 17.355], [2.732, 10.48, 21.202], [0.974, 1.395, 20.722], [6.233, 10.481, 21.205], [4.477, 1.39, 20.722], [3.135, 2.326, 17.858], [9.733, 10.484, 21.208], [9.733, 9.048, 22.74], [9.782, 5.547, 18.968], [4.482, 9.363, 20.916], [7.982, 1.394, 20.726], [4.483, 7.896, 22.312], [1.132, 1.224, 18.472], [6.163, 9.013, 17.388], [0.979, 2.642, 22.312], [2.445, 4.152, 17.233], [6.226, 3.791, 22.735], [0.999, 6.776, 18.613], [9.702, 4.464, 17.173], [8.046, 1.088, 18.388], [7.984, 7.897, 22.313], [6.169, 5.359, 19.119], [6.23, 5.231, 21.211], [2.73, 5.232, 21.218], [5.82, 3.707, 16.184], [5.558, 8.11, 18.977], [0.982, 7.899, 22.317], [9.729, 1.352, 22.683], [6.517, 4.331, 14.42], [2.804, 0.135, 19.166], [0.737, 3.14, 17.885], [9.731, 5.234, 21.219], [7.985, 6.643, 20.73], [4.612, 6.409, 18.443], [9.444, 6.434, 16.031], [6.117, 2.476, 17.947], [7.982, 4.117, 20.925], [7.986, 9.365, 20.92], [7.575, 4.808, 16.702], [2.732, 6.604, 22.688], [1.103, 5.595, 16.977], [2.727, 1.349, 22.673], [0.981, 4.118, 20.93], [6.235, 6.601, 22.683], [3.054, 1.368, 15.729], [2.372, 0.858, 13.975], [4.477, 4.114, 20.92], [7.98, 2.645, 22.312], [9.729, 3.794, 22.744], [4.623, 1.244, 18.583], [4.364, 4.887, 16.891], [0.977, 6.645, 20.734], [7.706, 6.654, 18.872], [1.03, 10.12, 13.697], [2.228, 3.189, 15.477], [3.834, 8.955, 19.184], [4.851, 2.19, 15.425], [10.47, 1.427, 10.94], [7.272, 3.928, 18.682], [7.938, 7.526, 14.135], [9.957, 2.406, 14.523], [2.811, 7.734, 18.293], [2.314, 2.931, 13.001], [2.916, 8.523, 16.237], [1.46, 0.444, 16.707]]}, "structure_after_r2SCAN": {"cell_angstrom": [10.5, 10.5, 28.0], "elements": "Si O O Si O O Si O O O O O O O O O O O Si Si O Si O O O O Si Si O O Si O O Si Si O Si O Si Si O O O O Si Si O O O O O O O Si Si O O O Si Si Si O O Si O O O Si O O O Si O O O O Hf O O O O Hf O O O O Hf O O O O O O Hf O Hf O O Hf O O O O Hf Hf Hf Hf Hf O Hf Hf Hf Hf O Hf Hf Hf O Hf O O O O Hf O Hf O O O O O O O O O O Hf O O Hf O Hf O O Li Li O Li O Li Li O Li O Pb Pb O", "tags": "0010011010001101100100001001101110110010011110000110110111001001011101011112112111121122221212222122122211212111212211221112211122121222112221121111111111111", "positions_angstrom": [[9.808, 4.388, 6.051], [6.827, 3.411, 7.845], [9.544, 6.915, 12.33], [0.954, 9.727, 6.498], [6.502, 7.398, 5.502], [5.026, 6.594, 9.78], [3.0, 4.514, 9.225], [2.878, 5.903, 8.407], [8.3, 8.074, 9.782], [0.759, 0.532, 5.512], [5.803, 4.938, 6.054], [9.678, 7.114, 7.506], [5.544, 5.352, 12.224], [4.385, 0.769, 11.53], [9.866, 4.404, 7.666], [3.085, 8.277, 9.404], [10.052, 2.28, 12.598], [4.779, 7.23, 7.339], [6.358, 0.833, 6.486], [8.186, 9.564, 10.498], [8.28, 4.0, 5.656], [10.03, 7.358, 5.943], [0.396, 3.266, 5.558], [7.738, 0.859, 7.385], [6.388, 4.099, 10.389], [0.888, 8.255, 5.817], [6.811, 3.658, 6.248], [8.952, 8.217, 13.118], [2.329, 9.668, 11.338], [4.859, 0.7, 7.202], [10.436, 4.326, 9.161], [3.756, 7.342, 11.857], [6.42, 2.259, 12.076], [3.263, 0.778, 7.637], [5.836, 3.299, 9.12], [3.351, 4.903, 10.793], [3.914, 7.117, 8.682], [10.159, 9.804, 7.52], [5.895, 1.12, 11.034], [6.037, 6.415, 6.697], [4.265, 3.652, 8.664], [0.348, 4.765, 12.064], [5.842, 1.741, 9.547], [1.513, 3.893, 9.132], [4.514, 6.024, 11.214], [0.844, 1.93, 6.363], [7.196, 6.24, 7.856], [6.655, 10.052, 5.505], [10.175, 5.834, 5.376], [1.879, 1.743, 11.098], [10.159, 5.803, 9.839], [2.39, 1.992, 6.926], [1.311, 7.26, 11.193], [2.932, 0.6, 10.803], [7.415, 8.677, 5.899], [8.862, 9.378, 11.954], [9.694, 3.295, 10.206], [3.217, 0.685, 9.22], [9.21, 0.554, 8.032], [8.287, 7.394, 8.274], [9.652, 3.609, 11.86], [6.299, 2.237, 5.642], [8.869, 8.301, 5.255], [2.634, 8.142, 10.976], [10.222, 1.77, 7.563], [8.22, 4.365, 12.229], [6.739, 10.226, 10.841], [6.554, 3.944, 12.117], [7.6, 8.695, 7.542], [9.042, 0.22, 9.643], [2.43, 9.941, 7.166], [0.107, 6.225, 11.352], [9.523, 0.336, 18.639], [7.643, 10.196, 16.513], [4.114, 10.418, 16.556], [5.926, 9.007, 22.354], [8.006, 5.405, 14.432], [2.488, 5.246, 18.656], [2.428, 9.009, 22.356], [9.407, 4.08, 14.837], [-0.192, 8.277, 17.465], [8.92, 8.346, 16.115], [9.896, 8.881, 14.263], [4.173, 6.604, 20.352], [5.977, 0.055, 18.652], [4.654, 7.537, 16.138], [4.171, 2.606, 21.928], [9.424, 6.568, 22.313], [0.675, 9.328, 20.543], [2.425, 3.754, 22.365], [8.343, 2.811, 17.624], [5.922, 1.313, 22.299], [7.332, 7.703, 17.1], [2.425, 10.444, 20.822], [0.667, 1.358, 20.343], [5.927, 10.444, 20.826], [4.171, 1.353, 20.342], [2.807, 2.278, 17.502], [9.426, 10.448, 20.829], [9.426, 9.011, 22.36], [9.465, 5.519, 18.618], [4.176, 9.326, 20.537], [7.675, 1.357, 20.346], [4.176, 7.86, 21.932], [0.815, 1.172, 18.093], [5.849, 8.956, 16.995], [0.672, 2.606, 21.933], [2.129, 4.089, 16.83], [5.92, 3.755, 22.355], [0.702, 6.718, 18.248], [9.376, 4.408, 16.857], [7.752, 1.024, 18.032], [7.678, 7.86, 21.933], [5.864, 5.314, 18.72], [5.923, 5.194, 20.832], [2.423, 5.195, 20.838], [5.522, 3.628, 15.74], [5.13, 8.11, 18.556], [0.675, 7.862, 21.938], [9.423, 1.315, 22.303], [6.443, 4.035, 13.895], [2.496, 0.075, 18.763], [0.412, 3.089, 17.525], [9.425, 5.198, 20.839], [7.678, 6.606, 20.35], [4.312, 6.344, 18.038], [9.123, 6.391, 15.795], [5.711, 2.426, 17.43], [7.676, 4.08, 20.546], [7.679, 9.329, 20.54], [7.224, 4.74, 16.22], [2.425, 6.567, 22.309], [0.8, 5.536, 16.62], [2.421, 1.313, 22.294], [0.674, 4.081, 20.551], [5.928, 6.564, 22.303], [2.788, 1.22, 15.416], [2.221, 0.712, 13.679], [4.17, 4.077, 20.54], [7.673, 2.608, 21.932], [9.422, 3.757, 22.365], [4.288, 1.178, 18.223], [4.053, 4.817, 16.439], [0.671, 6.609, 20.355], [7.521, 6.501, 18.505], [0.593, 10.289, 13.748], [1.774, 3.057, 15.109], [3.437, 8.874, 18.8], [4.395, 2.317, 14.825], [10.53, 1.439, 10.935], [6.861, 3.83, 18.273], [7.712, 7.558, 13.916], [10.529, 2.634, 14.428], [2.5, 7.655, 17.825], [2.63, 2.974, 12.841], [2.656, 8.367, 15.746], [1.055, 0.451, 16.291]]}, "run_times": ["melt and quench of 2 cells with the learned potential PET-MAD, 64 runs (157 atoms): 3,296 to 5,521 s each on 4 vCPUs (AMD EPYC, Intel Xeon).", "r²SCAN relaxation, 126 runs (157 atoms): 100 to 691 s each on 16 vCPUs (AMD EPYC, Intel Xeon).", "HSE06 single point, 4 runs (157 atoms): 333 to 671 s each on 16 vCPUs (AMD EPYC, Intel Xeon)."]}